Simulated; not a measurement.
{"formula": "CaSe", "space_group": "Fm-3m", "property": "point defect", "of": {"defect": "Li on Ca's site"}, "method": {"name": "DD-RSH-CAM supercell at one k-point, with the atoms held where r²SCAN+rVV10 left them after a search in PBEsol, and corrected for its size", "program": "VASP 6.6.1, with our DFT code for the band gap and the permittivities, and pydefect 0.10.1 for the correction", "known_error": "Four deep acceptors' levels were 0.4 to 1.2 eV deeper than measured."}, "notes": ["Charges from +1 to −1 were calculated, in a supercell of 54 atoms whose images lie 12.5 Å apart. There, at one mean-value k-point, away from Γ, VASP relaxed ten defect structures with PBEsol, and then, with r²SCAN+rVV10, the best at each charge that the defect held. A relaxation stops, often at its first step in the second functional, once it is predicted to gain under 4 meV more in the first or 8 meV in the second, and that gain is counted. One that runs out of steps may have up to 50 meV left. The size correction (after Kumagai and Oba) uses a static permittivity of 10.8.", "This Li has no valence electron left to give once the defect's charge is −1, so at +1 the further holes are on the host's atoms. Only the nearest neighbours are listed, so longer bonds may be left out.", "The remaining notes are on the crystal's structure and ground state.", "The gap in r²SCAN+rVV10 is typically 20 to 30% too narrow, by our tests."], "caution": "Some of these results are doubtful; see the notes after them.", "values": {"host_band_gap_eV": 3.61, "stable_charges": [1, -1], "further_charges_may_be_stable": true, "transition_levels": [{"charges": "+1/-1", "above_valence_band_eV": 0.36, "below_conduction_band_eV": 3.24}]}, "structure": {"cell": {"a": 5.908}, "sites": [["Ca", "4a", 0, 0, 0], ["Se", "4b", 0.5, 0.5, 0.5]], "relaxed_in": "r²SCAN+rVV10", "starting_structure": "a measured one from the Crystallography Open Database"}, "ground_state": {"method": "r²SCAN+rVV10", "program": "our DFT code", "energy_above_hull_meV_per_atom": 0, "magnetic_order": "none"}, "notes_on_the_results": {"notes": ["VASP then ran DD-RSH-CAM on three of the defect's structures and on the perfect cell, with the atoms held. Those are the states that were stable in r²SCAN or might become so, and the hybrid hasn't tested any other charge. The valence-band top is the perfect cell's highest level, moved by r²SCAN's step from its k-point to the true top, and the gap of 3.6 eV is DD-RSH-CAM's by our DFT code. DD-RSH-CAM's share of exact exchange falls from 100% at short range to 20% at long range, which is the inverse of the crystal's electronic permittivity, and is half way between at 0.4 Å.", "As the Fermi level rises through the gap, the defect's charge goes from +1 to −1. (+1/−1) lies 0.36 eV above the valence-band top and 3.24 eV below the conduction-band bottom. It takes more than one electron at once, but there the charge 0 lies 0.05 eV higher, so near that a negative U isn't shown.", "Counting from the valence-band top, the study from r²SCAN+rVV10's energies, in HSE06's gap of 3.0 eV, has (0/−1) at 0.32 eV. That puts (0/−1) 2.65 eV below HSE06's conduction-band bottom. That study's energy at a charge of 0 isn't plain r²SCAN's, whose self-interaction tends to spread a carrier. The trapped hole's energy is taken from its orbital, as calculated in the same structure without that carrier.", "At a charge of −1, it has 6 Se at 2.93 to 2.99 Å, where Ca had 6 Se at 2.95 Å. At a charge of +1, it has 6 Se at 2.60 to 3.11 Å, where Ca had 6 Se at 2.95 Å, and lies 0.5 Å off the site, and 2 Se atoms have moved 0.9 Å towards the defect's site, and two Se have formed a bond of 2.44 Å.", "With self-interaction taken out, the study in r²SCAN traps a hole 0.32 eV from the valence-band top, at a charge of 0. Methods can differ by half an eV or more on such a carrier, even on one structure.", "No starting structure put a second hole into the first one's distortion, so a state with two may lie lower than any here, which would deepen its level or add one."]}, "run_times": {"this_property": ["Our DFT code, r²SCAN DFPT permittivity and Born charges with their ground state (2 atoms, 6×6×6 k-mesh, further k-points of its own for the field's response): 8 s on 4 vCPUs (AMD EPYC).", "Our DFT code, RPA@r²SCAN dielectric matrix at one q-point with its ground state (2 atoms, 2×2×2 k-mesh, 463 empty bands, 150 eV screening cutoff): 4 s on 4 vCPUs (AMD EPYC).", "Our DFT code, DD-RSH-CAM single point (2 atoms, 6×6×6 k-mesh): 7 s on 16 vCPUs (AMD EPYC).", "Our DFT code, r²SCAN single point, 2 runs (2 atoms): 4 s (6×6×6 k-mesh) and 4 s (9×9×9 k-mesh) on 4 vCPUs (AMD EPYC).", "Our DFT code, r²SCAN single point with band energies, 2 runs (2 atoms, 6×6×6 k-mesh): 4 s (bands at 46 k-points) and 4 s (bands at 6 k-points) on 4 vCPUs (AMD EPYC).", "Our DFT code, HSE06 single point (2 atoms, 6×6×6 k-mesh): 4 s on 16 vCPUs (AMD EPYC).", "Our DFT code, r²SCAN single point with band energies (2 atoms, 7×7×7 k-mesh, bands at 4 k-points): 4 s on 4 vCPUs (AMD EPYC).", "Our DFT code, r²SCAN DFPT Γ-point phonons, permittivity and Born charges with their ground state (2 atoms, 6×6×6 k-mesh, further k-points of its own for the field's response): 11 s on 4 vCPUs (AMD EPYC).", "pydefect, finite-size charge corrections, 17 runs: 2 to 3 s each on 4 vCPUs, summing to 40 s.", "Its runs, timed or not, include those on the perfect crystal, and the semilocal search for the defect's structures."]}}